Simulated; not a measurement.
{"formula": "TaRh6Ga5", "space_group": "Cmmm", "property": "optical response and colour of a metal", "method": {"name": "r²SCAN", "program": "dft", "known_error": "In our tests on 21 metals, its reflectance near 633 nm missed the measured one by 4 percentage points in the median, but by 19 to 28 in copper, TiN and AuAl₂, and in an earlier test by 38 in VN."}, "notes": ["The spectrum is that of independent particles, without local fields or spin–orbit coupling. The free electrons' damping isn't calculated, but taken as 0.1 eV. The transitions between bands are smeared by 0.1 eV, and their lifetimes, which would smooth peaks and dips, are left out.", "A reflectance is a flat surface's at normal incidence, and the colour is that of its mirror reflection in daylight. They and ε are means over polarisations. The film is free-standing and has that mean ε, and the sunlight is AM1.5G. The sphere is far smaller than the wavelength, and a value for a range is a mean over photon energy.", "The lowest plasmon is taken as the first energy at which ε₁ rises through zero with an ε₂ under 2, or under 5 if that zero is sharp. The strongest peak of energy loss can lie far higher. Over 8 eV ε₁ often grazes zero, so the plasmon can be many eV wide, and another zero could have counted. Its energy hasn't been tested against measurement."], "structure": {"cell": {"a": 4.139, "b": 12.313, "c": 6.591}, "sites": [["Ta", "2a", 0, 0, 0], ["Rh", "4l", 0, 0.5, 0.2552], ["Rh", "8n", 0, 0.1679, 0.2516], ["Ga", "2d", 0, 0, 0.5], ["Ga", "4i", 0, 0.3332, 0], ["Ga", "4j", 0, 0.3357, 0.5]], "relaxed_in": "r²SCAN", "starting_structure": "a calculated one from the Alexandria database"}, "values": {"unscreened_plasma_energy_of_free_electrons_eV": 4.11, "least_unscreened_plasma_energy_over_polarisations_eV": 2.25, "polarisation_of_plasmon_and_onset": "along c", "lowest_plasmon_eV": 18.85, "interband_onset_eV": null, "reflectance_percent": {"450 nm": 50, "550 nm": 49, "633 nm": 47, "650 nm": 47}, "permittivity_at_633_nm": {"ε1": 8.8, "ε2": 17}, "interband_ε2": {"0.5 eV": 25, "0.75 eV": 20, "1 eV": 26, "1.25 eV": 24, "1.5 eV": 18, "2 eV": 17, "3 eV": 19, "5 eV": 9.5}, "colour_CIELAB": {"L*": 75, "a*": 0, "b*": -1, "C*": 1}, "sunlight_absorbed_by_an_opaque_piece_percent": 47, "daylight_through_a_10_nm_film_percent": 23, "width_of_hyperbolic_range_eV": 0.22, "absorption_of_a_small_sphere_in_water_um2_per_um3": {"400 to 700 nm": 11, "700 to 1350 nm": 5.2}, "mean_interband_ε2_from_800_to_2500_nm": 22}, "ground_state": {"method": "r²SCAN", "program": "dft", "energy_above_hull_meV_per_atom": 24, "magnetic_order": "none"}, "notes_on_the_results": {"notes": ["The free electrons' plasma energy is 4.11 eV (3.4 along a, 2.2 along b and 5.8 along c). The plasmon is given for light polarised along c, where the crystal conducts best. That polarisation's ε₁ first rises through zero at 1.75 eV, but with an ε₂ of 18 that is too damped to count as a plasmon. The lowest zero that is sharp, or has little loss, is the plasmon at 18.85 eV.", "Up to 8 eV, the mean ε₂ of the transitions between bands has a local peak of 26 at 1.0 eV. For light polarised along c, the ε₂ of the transitions between bands is already over 1 at 0.3 eV, the lowest energy that is looked at, so no onset is given. A clear window, in which it stays under 1 just above the plasmon, is looked for only where the plasmon lies under 5 eV.", "At 633 nm, depending on the polarisation, it reflects 43% along a, 48% along b and 51% along c, a contrast of 8 points.", "The absorption of a small sphere of it in water has no strong, clear peak between 0.5 and 5 eV, but rises to 46 μm² per μm³ by 5 eV. The sphere's plasmon needs ε₁ near −3.5 and a small ε₂.", "From 0.59 eV to 0.81 eV the crystal is hyperbolic: ε₁ is negative for one polarisation and positive for another, and in both larger in size than ε₂. The loss matters least at 0.68 eV, where ε is −2.0 + 24i along a, 23 + 17i along b and −56 + 32i along c. Its lower end is set by the positive ε₁, and just beyond it ε is 14 + 15i along b. Its upper end is set by the negative ε₁, and just beyond it ε is −26 + 26i along c."]}, "run_times": {"this_property": ["r²SCAN single point with independent-particle optics (12 atoms, 384 k-points, 180 bands, k·p interpolation between the k-points): 3.2 min on 4 vCPUs (AMD EPYC)."]}}